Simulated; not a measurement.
{"molecule": "HNSi", "what": "The cross section and rate for the ionisation of iminosilylene by electrons, with its polarisability, in the gas", "formula": "HNSi", "smiles": "[Si]=N", "about": "Each species is calculated as one molecule in vacuum, in its lowest form found. Molecules are chosen to fill series, and some have never been made.", "series": ["The ions of the imines X=NH, in the gas"], "method": {"structure": "The lowest form found of the neutral, a singlet, from starts that the learned potential OrbMol-v2 proposed. It was relaxed in ωB97X-D3(BJ), in PySCF.", "cross_section": "The binary-encounter-Bethe (BEB) model of Kim and Rudd (Phys. Rev. A 50, 3954), a formula with no fitted constant, on the binding and kinetic energies of Hartree–Fock orbitals from PySCF 2.15.1. Those are in def2-TZVP. The level with the largest share (99%) of the orbital that ωB97X-D3(BJ)'s ion lacks is moved to ωB97M-V's vertical ionisation energy, as is any that lies above that, and the others keep Hartree–Fock's energies, which are often too deep. The rates depend strongly on those levels, so they're rougher than the peak. It's the total over all the ions that a collision gives, but leaves out excitation followed by autoionisation. Orbitals of like energies are listed together. Atoms beyond Ne have that basis uncontracted, and SBKJC core potentials, after Huo and Kim (Chem. Phys. Lett. 319, 576). Ionisation from those cores is left out.", "on_G₀W₀'s_levels": "The same sum, on ωB97X-D3(BJ)'s orbitals in that basis, with their binding energies from PySCF's G₀W₀ (density-fitted, by analytic continuation), and with no level moved. Each estimates a band of the photoelectron spectrum, without spin–orbit coupling, though beyond about 20 eV a real band often breaks up into satellites. Levels that DFT puts deeper than 40 eV only keep DFT's energies, and are marked so. A level's make-up is Löwdin's, in the free atoms' orbitals.", "dipole_and_polarisability": "ωB97M-V without its VV10 term, in PySCF, with all electrons in x2c-TZVPPall and diffuse functions. The polarisability is the electronic part alone, from the dipole in small static fields."}, "checks_against_measurements": ["On 13 measured peak cross sections of main-group molecules (etchants, CO2 and halides of Si, Ga, Ge and Sn), BEB on Hartree–Fock's levels is off by a mean of 1.54 Å² (20.6%), and it misses the limits that were set beforehand (20% in values, 50% in their differences, and 85% of those with the right sign). Its mean signed error is -9.8%, and its largest is 3.71 Å². Its differences between related molecules are 38% off, and 10 of the 11 that are clearly not zero have the right sign. On those 13, BEB on G₀W₀'s levels is off by 22.7%, and misses the limits too. On 7 more (alcohols, oxides of nitrogen and C2H2), which are too few to judge, the two are off by 12.5% and 20.6%, or 16.1% and 19.5% with a rough value for SiMe4.", "The rates, and the cross sections away from the peak, aren't checked.", "On 240 measured photoelectron bands up to 20 eV, of 50 small closed-shell molecules with no metal (matched in order), G₀W₀ is off by a mean of 0.24 eV (1.6%) and at most 1.0 eV, which passes the limit of 3% that was set beforehand. On 58 measured first bands of closed shells, many with heavy atoms, G₀W₀ is off by a mean of 0.15 eV (1.3%) and at most 0.5 eV, which passes the limit of 3% that was set beforehand. Radicals' aren't checked.", "On 16 measured polarisabilities (of hydrides, halides, three metallocenes and OsO4), ωB97M-V is off by a mean of 0.31 Å³ (3.6%), which passes the limit of 6% that was set beforehand, as do its trends. Its mean signed error is -2.2%, and its largest is 0.93 Å³. Its differences between related molecules are 11% off, and 23 of the 23 that are clearly not zero have the right sign."], "vertical_ionisation_energy_eV": {"ωB97M-V": 10.35, "PBE0-D3(BJ)": 10.4, "r²SCAN-D4": 10.48, "B2GP-PLYP-D3(BJ)": 10.49, "CCSD(T)": 10.59}, "Hartree–Fock_orbitals_[binding_eV,kinetic_eV,electrons]": [[10.9, 33.0, 4, "moved to the ionisation energy"], [11.4, 15.9, 2], [19.1, 32.9, 2], [29.3, 50.1, 2], [422.6, 602.0, 2]], "BEB_cross_section_Å²": {"12 eV": 0.478, "15 eV": 1.58, "20 eV": 3.01, "30 eV": 4.72, "50 eV": 5.85, "70 eV": 5.93, "100 eV": 5.57, "200 eV": 4.22, "500 eV": 2.39, "1000 eV": 1.43}, "its_peak": {"eV": 62, "Å²": 5.96}, "BEB_rate_coefficient_for_Maxwellian_electrons_m³_per_s": {"kT = 2 eV": {"value": 2.4e-16, "with_the_methods'_highest_and_lowest_ionisation_energies": [2.2e-16, 2.4e-16]}, "kT = 3 eV": {"value": 1.9e-15, "with_the_methods'_highest_and_lowest_ionisation_energies": [1.7e-15, 1.9e-15]}, "kT = 5 eV": {"value": 1.1e-14, "with_the_methods'_highest_and_lowest_ionisation_energies": [1e-14, 1.1e-14]}, "kT = 10 eV": {"value": 5e-14, "with_the_methods'_highest_and_lowest_ionisation_energies": [4.8e-14, 5e-14]}}, "on_G₀W₀'s_levels": {"G₀W₀_levels_[binding_eV,kinetic_eV,electrons,make-up]": [[10.6, 33.8, 4, "77% N 2p, 22% Si 3p"], [11.5, 18.4, 2, "56% Si 3s, 29% Si 3p"], [17.6, 31.8, 2, "65% N 2p"], [25.4, 50.8, 2, "66% N 2s"], [391.3, 601.4, 2, "100% N 1s", "DFT's"]], "BEB_cross_section_Å²": {"12 eV": 0.39, "15 eV": 1.44, "20 eV": 2.86, "30 eV": 4.62, "50 eV": 5.82, "70 eV": 5.93, "100 eV": 5.59, "200 eV": 4.26, "500 eV": 2.42, "1000 eV": 1.45}, "its_peak": {"eV": 64, "Å²": 5.95}, "BEB_rate_coefficient_for_Maxwellian_electrons_m³_per_s": {"kT = 2 eV": 2.1e-16, "kT = 3 eV": 1.7e-15, "kT = 5 eV": 1e-14, "kT = 10 eV": 4.8e-14}, "agreement": "Its first level, at 10.56 eV, is 2% above ωB97M-V's vertical ionisation energy. Its peak is within 1% of that on Hartree–Fock's levels, and its rate at kT = 3 eV is 9% below theirs."}, "in_ωB97M-V": {"dipole_moment_D": 0.56, "mean_polarisability_Å³": 5.45}, "atoms_in_ωB97X-D3(BJ)_Å": "Si 0.000 0.000 0.000; N -1.540 -0.078 0.000; H -2.538 -0.128 -0.001", "run_times": ["ωB97X-D3(BJ) relaxations of a neutral species, with its vibrations, and its single points in four functionals and with spin–orbit coupling, and its ions at that structure, its Hartree–Fock orbitals and its dipole in small fields, in PySCF (3 atoms): 67 s on 4 vCPUs (Intel Xeon).", "ωB97X-D3(BJ) single points of a neutral and its cation, with the neutral's Hartree–Fock orbitals and G0W0 levels, in PySCF (3 atoms): 14 s on 4 vCPUs (AMD EPYC)."]}